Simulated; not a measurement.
{"formula": "Rb3Nb2AsSe11", "space_group": "Cc", "property": "the band gap in the modified Becke–Johnson potential, a semilocal stand-in for a hybrid", "method": {"name": "the mBJ potential, starting from the crystal as relaxed in r²SCAN+rVV10", "program": "VASP 6.6.1", "run_in": "mBJ", "in_general": "Tran and Blaha's potential (2009) is made for gaps. It is self-consistent on the ground state's structure and magnetic order, without spin–orbit coupling. In our tests against measured gaps, it erred by 0.2 eV without bias for 29 common s–p semiconductors, where r²SCAN was 0.55 too low. mBJ averaged 0.7 too low for wide-gap insulators, 0.4 for empty d shells and 1.3 for copper(I). Open d shells can be far off. VASP gives the potential and its levels, and our own scripts find the band edges.", "caveats": ["The authors of mBJ fitted its two parameters to the measured band gaps of 23 solids, and this crystal may have been among them."]}, "values": {"band_gap_in_mBJ_in_eV": 1.6, "excess_of_the_least_direct_gap_over_the_band_gap_in_mBJ_in_eV": 0.04}, "structure": {"cell": {"a": 15.099, "b": 13.216, "c": 10.045, "beta": 99.97}, "sites": [["Rb", "4a", 0, 0.0676, 0], ["Rb", "4a", 0.1114, 0.4211, 0.7562], ["Rb", "4a", 0.2482, 0.0783, 0.6703], ["Nb", "4a", 0.1993, 0.2283, 0.2735], ["Nb", "4a", 0.3822, 0.2957, 0.0871], ["As", "4a", 0.4641, 0.1577, 0.8219], ["Se", "4a", 0.0334, 0.168, 0.6738], ["Se", "4a", 0.0882, 0.3101, 0.0775], ["Se", "4a", 0.1176, 0.343, 0.4311], ["Se", "4a", 0.1298, 0.0792, 0.3315], ["Se", "4a", 0.2028, 0.2056, 0.0145], ["Se", "4a", 0.296, 0.4635, 0.0263], ["Se", "4a", 0.3052, 0.4059, 0.2493], ["Se", "4a", 0.3307, 0.2514, 0.4792], ["Se", "4a", 0.3679, 0.1613, 0.2927], ["Se", "4a", 0.3948, 0.3198, 0.8294], ["Se", "4a", 0.3943, 0.1, 0.0102]], "relaxed_in": "r²SCAN+rVV10", "starting_structure": "a measured one from the Crystallography Open Database"}, "notes_on_the_results": {"notes": ["Band gap in mBJ, by VASP, on the structure that r²SCAN+rVV10 gave: 1.60 eV, indirect, from Γ to a point near k = (0.78, 0.07, −0.58). The least direct gap is 1.64 eV, at a point near k = (0.58, 0, 0.39). Here k is in the reciprocal axes of the conventional cell.", "The potential's strength c, which follows from the cell's mean of |∇ρ|/ρ, is 1.27. Becke and Johnson's own potential has c = 1.", "Band gap in r²SCAN+rVV10 itself, by our DFT code in the ground state: 1.43 eV, indirect, from Γ to a point near k = (0.88, 0.06, −0.54)."]}, "run_times": {"this_calculation": ["VASP, mBJ ground state and band-edge search (34 atoms, 12 k-points): 36 min on 16 vCPUs (AMD EPYC)."]}}